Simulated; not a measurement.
{"formula": "Hf", "space_group": "Im-3m", "property": "phonon-limited electrical resistivity", "method": {"name": "An attempt at harmonic phonons and their coupling to the electrons by linear response in r²SCAN, without spin–orbit coupling", "program": "dft", "known_error": "In our tests, several metals that have been made had an imaginary phonon in PBEsol, and of the 48 that didn't, three had one in r²SCAN."}, "notes": ["The remaining notes are on the crystal's structure and ground state.", "A real form can lie above another if it is made at high pressure or temperature. DFT can also misrank two forms, as r²SCAN puts rutile above anatase, and hcp Co above bcc."], "structure": {"cell": {"a": 3.539}, "sites": [["Hf", "2a", 0, 0, 0]], "relaxed_in": "r²SCAN", "starting_structure": "a calculated one from the Materials Project"}, "values": {"resistivity_300K_microohm_cm": null}, "ground_state": {"method": "r²SCAN", "program": "dft", "energy_above_hull_meV_per_atom": 208, "magnetic_order": "none"}, "notes_on_the_results": {"notes": ["No value is given. In r²SCAN it has an imaginary harmonic phonon, of 11.6i meV at q = (0.4, 0.4, 0) in the reciprocal axes of the cell that is given. The crystal may distort, or be held by its atoms' own motion, or the functional may be wrong. In that phonon, Hf has 100% of the atoms' mean square displacement. Of the mean square motion between Hf and its nearest neighbours (Hf), nearly all is across the bonds.", "The remaining notes are on the crystal's structure and ground state.", "Another structure of this formula, a measured one (COD 1539076) in space group P6_3/mmc, lies 208 meV per atom below the crystal."]}, "run_times": {"this_property": ["r²SCAN single point (1 atom, 8×8×8 k-mesh): 4 s on 4 vCPUs (Intel Xeon).", "r²SCAN relaxation, 2 runs (1 atom, 4 steps): 8 s (16×16×16 k-mesh) and 10 s (8,788 k-points) on 4 vCPUs (Intel Xeon).", "r²SCAN DFPT electron–phonon coupling with its ground state, Boltzmann resistivity and Eliashberg equations, stopped early after an imaginary phonon (1 atom, 15×15×15 k-mesh, 5×5×5 q-mesh): 56 s on 16 vCPUs (Intel Xeon).", "Together these used 16 vCPU-minutes."]}}